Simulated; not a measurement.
{"formula": "C6H13NO4", "space_group": "P2/c", "property": "effective masses", "method": {"name": "r²SCAN+rVV10 without spin–orbit coupling or phonons, as the bare bands' conductivity masses, averaged over each edge's carriers at 300 K", "program": "The DFT code and BoltzTraP2 26.3.1"}, "notes": ["A carrier's mass is the harmonic mean over directions.", "The distance to the next band is the least at one k-point, among the states within 0.1 eV of the edge.", "Values are capped at 50 mₑ. A heavier mass is only rough, and the interpolation's noise can make it far too light.", "Coordinates of k are in the reciprocal axes of the conventional cell.", "The remaining notes are on the crystal's structure and ground state.", "Another structure of this formula may hold other molecules, as an isomer does, and then isn't a form of the same compound.", "The gap in r²SCAN+rVV10 is typically 20 to 30% too narrow, by our tests."], "caution": "Some of these results are doubtful; see the notes after them.", "values": {"electron_mass_mₑ": 7.7, "electron_masses_by_direction_mₑ": {"along c": 3.4, "normal to the bc plane": 14, "along b": 39}, "electron_density_of_states_mass_mₑ": 8.0, "effective_density_of_conduction_states_at_300_K_per_cm3": 5.7e+20, "conduction_bottom_at": "zone-boundary point k = (0.5, 0.5, 0)", "distance_to_the_next_conduction_band_eV": 0.05, "hole_mass_mₑ": 2.1, "hole_masses_by_direction_mₑ": {"along c": 0.73, "along b": 31, "normal to the bc plane": "over 50"}, "hole_density_of_states_mass_mₑ": 5.9, "effective_density_of_valence_states_at_300_K_per_cm3": 3.6e+20, "valence_top_at": "zone-boundary point k = (0, 0.5, 0)", "distance_to_the_next_valence_band_eV": 0.28}, "structure": {"cell": {"a": 8.404, "b": 5.45, "c": 10.916, "beta": 123.72}, "sites": [["C", "4g", 0.0456, 0.1003, 0.3336], ["C", "4g", 0.3533, 0.4105, 0.747], ["C", "4g", 0.407, 0.2721, 0.1159], ["H", "2a", 0, 0, 0], ["H", "4g", 0.2523, 0.4721, 0.252], ["H", "4g", 0.2829, 0.3042, 0.6459], ["H", "4g", 0.3096, 0.1475, 0.1204], ["H", "4g", 0.3291, 0.391, 0.0198], ["H", "4g", 0.4266, 0.2904, 0.8427], ["H", "4g", 0.4809, 0.1721, 0.3844], ["O", "4g", 0.0625, 0.0048, 0.1299], ["O", "4g", 0.2058, 0.1896, 0.417], ["N", "2f", 0.5, 0.4304, 0.25]], "relaxed_in": "r²SCAN+rVV10", "starting_structure": "a measured one from the Crystallography Open Database"}, "ground_state": {"method": "r²SCAN+rVV10", "program": "dft", "energy_above_hull_meV_per_atom": 154, "magnetic_order": "none"}, "notes_on_the_results": {"notes": ["Holes, whose edge lies at the zone-boundary point k = (0, 0.5, 0): 0.73 mₑ along c, 31.2 along b and 83 normal to the bc plane, with a harmonic mean of 2.12. Their density-of-states mass, with all bands and valleys, is 5.92 mₑ. At the edge's own wavevector, the next band lies 0.47 eV lower. Among the states within 0.1 eV of the edge, that vertical distance falls to about 0.28 eV.", "The remaining notes are on the crystal's structure and ground state.", "Its volume ends 5% smaller than in the measured structure from which it began. The calculation leaves out thermal and zero-point expansion.", "Another structure of this formula, a measured one (COD 2211746) in space group P2/c too but with its atoms arranged differently, lies 44 meV per atom below the crystal."], "on_the_method": {"known_error": "We have no test on bands as narrow as its electrons', whose masses depend strongly on the functional, and whose real carriers often hop as small polarons, while in our tests the holes' masses of nine semiconductors were 13% off HSE06's."}}, "run_times": {"this_property": ["r²SCAN+rVV10 single point with band energies, 5 runs (48 atoms, 32 k-points): from 13 s (bands at 44 k-points) to 39 s (bands at 320 k-points) on 16 vCPUs (AMD EPYC), summing to 1.9 min.", "BoltzTraP2, band interpolation and Boltzmann transport (48 atoms, 4 bands, 549 irreducible k-points): 8 s on 4 vCPUs (Intel Xeon).", "Together these used 30 vCPU-minutes."]}}